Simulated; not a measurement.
{"formula": "TiTa3Mo", "space_group": "Cm", "property": "orbital make-up of the electronic states", "method": {"name": "r²SCAN, with Löwdin's projections of the states", "program": "our DFT code", "known_error": "In our tests on 61 crystals, our DFT code and VASP agreed within 0.05 eV on a centre and 1 point on a share nine times in ten, but another choice of orbitals often changes a share by 10 to 60% of itself, and typically moves a centre by 0.1 eV, or by 0.3 for an early metal's d and 0.7 for a metal's p."}, "notes": ["Our DFT code projects the states on free atoms' orbitals, made orthogonal by Löwdin's method, and our own script averages over energy, so counts and shares are approximate.", "A shell's centre is the mean energy of the middle 80% of its filled states, over all its element's atoms, and its marks are the means around their 10% and 90% points. Its count includes its share of the bonds, so a formally empty shell has one too.", "Energies are from the Fermi level, and states are counted down to −17 eV. A shell may have gaps between its marks, so its centre is a mean and needn't be a level. Weight in a distant band can pull a mark far out, and the centre too.", "Densities of states are of both spins, and are converged to about 5%, except beside narrow peaks and in dips. Those at the Fermi level are averaged over about 0.1 eV, so beside a steep edge they take in its tail.", "The rest of the states lies in shells that aren't named, such as most elements' outer s, or in no orbital, as between the atoms. Most metals' empty p shells aren't projected on, so their neighbours' counts and shares take in part of that weight.", "These states are calculated without spin–orbit coupling, which would split Ta 5d."], "structure": {"cell": {"a": 13.46, "b": 4.543, "c": 2.852, "beta": 97.88}, "sites": [["Ti", "2a", 0, 0, 0], ["Ta", "2a", 0.1939, 0, 0.7117], ["Ta", "2a", 0.4022, 0, 0.5301], ["Ta", "2a", 0.7955, 0, 0.1602], ["Mo", "2a", 0.5974, 0, 0.3554]], "relaxed_in": "r²SCAN", "starting_structure": "a calculated one from the Alexandria database"}, "values": {"filled_shells": {"Ti 3d": {"electrons_per_atom": 2.8, "centre_eV": -1.42, "lower_mark_eV": -3.3, "upper_mark_eV": -0.3}, "Ta 5d": {"electrons_per_atom": 4.0, "centre_eV": -1.82, "lower_mark_eV": -3.7, "upper_mark_eV": -0.4}, "Mo 4d": {"electrons_per_atom": 5.4, "centre_eV": -1.96, "lower_mark_eV": -3.7, "upper_mark_eV": -0.6}}, "states_at_the_fermi_level_per_eV_per_atom": 1.02, "mean_states_per_eV_per_atom_in_ranges_from_the_fermi_level": {"−1.5 to 0 eV": 1.36, "−0.3 to 0 eV": 1.2, "0 to 0.3 eV": 1.01, "0 to 1.5 eV": 0.65}, "shares_at_the_fermi_level_percent": {"Ta 5d": 52, "Ti 3d": 22, "Mo 4d": 10, "the rest": 16}, "states_at_the_fermi_level_per_eV_per_atom_of_its_element": {"Ti 3d": 1.11, "Ta 5d": 0.88, "Mo 4d": 0.52}}, "ground_state": {"method": "r²SCAN", "program": "our DFT code", "energy_above_hull_meV_per_atom": 60, "magnetic_order": "none"}, "notes_on_the_results": {"notes": ["Within 1.5 eV of the Fermi level the density of states, per eV and atom and averaged over about 0.1 eV, is highest (1.69) at −1.45 eV. It stays above half of that from −1.93 to +0.53 eV, which reaches beyond those 1.5 eV. Within 1.5 eV of the Fermi level it is lowest (0.38) at +1.15 eV."]}, "run_times": {"this_property": ["Our DFT code, r²SCAN single point with density of states (5 atoms, 832 k-points, 5,175-point k-mesh for the density of states): 45 s on 16 vCPUs (AMD EPYC)."]}}